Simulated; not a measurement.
{"title": "Co-reactant's ligand exchange, on β-Si₃N₄(0001) with 6.0 NH₂ and 6.0 NH per nm²: first AlMe₂(OiPr) monomer binds at N–H and loses Me as CH₄; and in this step NH₃ replaces the grafted group's Me with NH₂, releasing CH₄", "sort": "co-reactant's ligand exchange", "process": "Steps of this sort occur in a co-reactant's half-cycle of atomic layer deposition. These molecules and this surface are one of many combinations that were calculated for comparison, and need not be a working process.", "equation": "N–AlMe(OiPr)* + NH₃ → N–Al(NH₂)(OiPr)* + CH₄", "notation": "A star marks what is bound to the surface. The atoms before a grafted atom count the surface's hydrogens that its ligands have taken, and it may be bonded to more. Me is methyl and OiPr is isopropoxo.", "surface": "β-Si₃N₄(0001) with 6.0 NH₂ and 6.0 NH per nm², carrying the product of N–H* + AlMe₂(OiPr) → N–AlMe(OiPr)* + CH₄. Its Al atom is bonded to one N and two NH₂ of the face's own", "molecules": ["AlMe₂(OiPr), isopropoxodimethylaluminium (DMAI)", "NH₃, ammonia", "CH₄, methane"], "series": [{"series": "on several surfaces: first AlMe₂(OiPr) monomer binds at X–H and loses Me as CH₄; and in this step NH₃ replaces the grafted group's Me with NH₂, releasing CH₄", "what_changes": "the surface", "here": "β-Si₃N₄(0001) with 6.0 NH₂ and 6.0 NH per nm²"}, {"series": "on β-Si₃N₄(0001) with 6.0 NH₂ and 6.0 NH per nm²: first a precursor of Al binds at N–H and loses Me as CH₄; and in this step NH₃ replaces the grafted group's Me with NH₂, releasing CH₄", "what_changes": "the rest of the precursor", "here": "AlMe₂(OiPr) monomer"}, {"series": "on β-Si₃N₄(0001) with 6.0 NH₂ and 6.0 NH per nm²: first AlMe₂(OiPr) monomer binds at N–H and loses Me as CH₄; and in this step HY replaces the grafted group's Me with Y, releasing CH₄", "what_changes": "the molecule HY", "here": "NH₃"}, {"series": "on β-Si₃N₄(0001) with 6.0 NH₂ and 6.0 NH per nm²: first AlMe₂(OiPr) monomer binds at N–H and loses Me as CH₄; and in this step NH₃ replaces the grafted group's Me with NH₂, releasing CH₄, with or without a helper, whose own adsorption counts in energies from the gas", "what_changes": "the helping molecule", "here": "none"}], "method": {"slab": "The slab was cut from the bulk crystal, with five atomic planes. Its lowest layers are held at the bulk's places, and their cut bonds are capped with H. Its top was annealed with the learned potential PET-MAD-S 1.6, and r²SCAN+rVV10 then chose among several forms. The cell has r²SCAN+rVV10's own lattice constants. The crystal's own narrow channels run straight through the slab, to its held back. For this record DFT relaxed all but the 60 held atoms of the slab's 174 (AlSi₄₅C₄H₅₄N₆₉O), in a periodic cell of 13.16 by 13.16 Å at 120° (1.50 nm²) that is 25 Å high.", "dft": "Plane-wave PAW DFT in our DFT code, with a cutoff of 540 eV (around which the plane waves fade out), the Γ point alone, Gaussian smearing of 0.01 eV and a dipole correction. Each gas is one molecule in a box, at the same cutoff. Structures were converged on r²SCAN+rVV10's own forces, to 0.03 eV/Å unless a doubt says otherwise, by our optimiser, in which a learned potential only chooses the next point. Each energy is then a single point with a search for lower electronic states, magnetic ones included. The values in HSE06-D3(BJ), rev-vdW-DF2, RPBE and ωB97M-V are such single points on r²SCAN+rVV10's structures, and not those methods' own minima or saddles. RPBE has no dispersion term, so can put a state that dispersion binds, as it does a large adsorbed molecule, far too high.", "search": "Paths were searched with the potential PET-MAD (PET-MAD-S 1.6, learned from r²SCAN without spin), with D3(BJ) added. From 3 choices of reacting atoms it relaxed 222 poses with the bonds half made, tried to climb from 17 of them to saddles, and drove the bonds from 20 other starts, and found 25 paths, repeats included. The choices were of these sorts: at the grafted Al, with the molecule's hydrogen going straight to the Me; at the grafted Al, with the molecule's proton passed on by an NH₂ bonded to one Si; at the grafted Al, with the molecule's proton passed on by an NH₂ bonded to one Al and one Si. A second learned potential made 138 further searches for saddles and relaxed 200 poses of the adsorbed gas. 10 of the lowest paths were then tried in DFT. The record gives one that runs downhill from the gas if there is one, and otherwise the lowest, preferring those without side reactions. Each saddle has a negative curvature in DFT, and was followed down on both sides. A lower path, or another reaction altogether, may exist. Any barrier between the gas and the path's start wasn't searched for in DFT.", "clusters": "A value “on a cluster” is the slab's in ωB97M-V, plus the named method's less ωB97M-V's on CH22AlN7OSi3, which is cut from each structure around the reacting atoms, with H on its 10 cut bonds. A gas is its own cluster. Those runs are our DFT code's, all-electron and scalar-relativistic, with the functionals in x2c-TZVPPall with added diffuse functions, and with no counterpoise correction. CCSD(T) is on restricted Hartree–Fock orbitals, with a frozen core and frozen natural orbitals, in x2c-TZVPPall, and MP2 adds the step to x2c-QZVPPall with diffuse functions, without extrapolating. Whatever the cluster leaves out, such as most of a molecule's binding by dispersion, stays the hybrid's. As a test of the cut, the change from r²SCAN+rVV10 to ωB97M-V in the barrier differs by 0.00 eV between cluster and slab, or 0% of that value.", "zero_point_terms": "They are harmonic, from the vibrations of 18 atoms at and around the reacting bonds, with all the others held. Each is for r²SCAN+rVV10's own states, and needn't suit a method whose value is between others.", "warnings": "The optimiser's points go through the program's interface for dynamics, which can warn of a trajectory's energy whenever the search jumps to an unrelated structure. A real change of electronic state at a given structure shows against its single point, and is then listed as a doubt."}, "known_errors": ["This sort of step missed our check against measurements. Against 4 measured apparent activation energies, of silanes with silica's OH and of water with Al–CH₃, with zero-point terms added, r²SCAN+rVV10 was off by 0.27 eV on average (31% of their mean size), and too low in 2. On the same structures the error was 0.26 eV (30%) in HSE06-D3(BJ), 0.28 eV (33%) in rev-vdW-DF2, 0.48 eV (56%) in RPBE. Of 5 differences over 0.3 eV between those cases, r²SCAN+rVV10 had the right sign in 3, and was off by 0.45 eV (55%) on average. One reference was measured in supercritical CO₂, and one is our slope through two measured rates. No barrier of a metal precursor, or on a nitride, was checked. As a rough test of energies, one molecule's ligand exchanges in r²SCAN+rVV10 released this share of a whole cycle's measured heat, which includes the film's condensation: 72% for Al₂O₃.", "In 97 random steps of this kind, searched with one potential, a second search with twice the tries found a path more than 0.1 eV lower, or one with no barrier, in 16, where barriers averaged 0.9 eV. Three slower ones hadn't ended, and neither search can find a mechanism that wasn't among its routes.", "On our structures, mostly of non-metals, VASP's single points repeated 133 of r²SCAN+rVV10's barriers to 0.008 eV on average (1% of their mean size), and 159 reaction energies to 0.012 eV (1%). A finer k-mesh moved such values by under 0.01 eV on average (under 1%), and by 0.17 eV at most.", "Energies are electronic ones, extrapolated to no smearing, with no zero-point, thermal or entropy terms and no spin–orbit coupling. They hold for this slab and coverage, and the slab's size wasn't varied for this case."], "doubts": ["Some of these results are doubtful; see the notes after them."], "reacting_bonds": {"site_and_mechanism": "at the grafted Al, with the molecule's proton passed on by an NH₂ bonded to one Al and one Si", "bonds_to_form": ["Al159–N175", "H176–N143", "H144–C160"], "bonds_to_break": ["N175–H176", "N143–H144", "Al159–C160"]}, "outcome": "Three saddles were found on the path.", "values": [{"quantity": "barrier", "definition": "The energy of saddle 1 less that of the adsorbed complex. It's the path's largest rise from a minimum to a later saddle. The path itself starts 0.28 eV above the latter, and no barrier between those two was calculated. In RPBE, another of the path's saddles or minima gives a larger value, which is the one given.", "eV": {"r²SCAN+rVV10": 1.13, "CCSD(T) on a cluster": 1.39, "HSE06-D3(BJ)": 1.15, "rev-vdW-DF2": 1.11, "RPBE": 1.22, "ωB97M-V": 1.38}, "agreement": "The slab's 4 methods with dispersion span 0.27 eV, or 24% of r²SCAN+rVV10's value.", "zero_point_term_to_add_eV": {"r²SCAN+rVV10": -0.13}}, {"quantity": "saddle's energy from the gas", "definition": "The energy of saddle 1 less that of the reactants apart. It's negative where the saddle lies below the gas's level.", "eV": {"r²SCAN+rVV10": 0.76, "CCSD(T) on a cluster": 1.04, "HSE06-D3(BJ)": 0.77, "rev-vdW-DF2": 0.76, "RPBE": 0.76, "ωB97M-V": 1.03}, "agreement": "The slab's 4 methods with dispersion agree on the sign, and span 0.27 eV, or 36% of r²SCAN+rVV10's value. RPBE, without dispersion, has the same sign as r²SCAN+rVV10.", "zero_point_term_to_add_eV": {"r²SCAN+rVV10": -0.06}}, {"quantity": "reverse barrier", "definition": "The energy of saddle 1 less that of intermediate 3. It's the largest such rise on the way back from the path's end. In HSE06-D3(BJ), rev-vdW-DF2 and RPBE, another of the path's saddles or minima gives a larger value, which is the one given.", "eV": {"r²SCAN+rVV10": 1.92, "CCSD(T) on a cluster": 2.15, "HSE06-D3(BJ)": 1.91, "rev-vdW-DF2": 1.89, "RPBE": 2.11, "ωB97M-V": 2.06}, "agreement": "The slab's 4 methods with dispersion span 0.17 eV, or 9% of r²SCAN+rVV10's value.", "zero_point_term_to_add_eV": {"r²SCAN+rVV10": -0.13}}, {"quantity": "adsorption energy", "definition": "The energy of the adsorbed complex less that of the reactants apart. It's negative where the gas binds, before it reacts. Only places near the reacting sites were searched.", "eV": {"r²SCAN+rVV10": -0.37, "CCSD(T) on a cluster": -0.35, "HSE06-D3(BJ)": -0.37, "rev-vdW-DF2": -0.35, "RPBE": -0.06, "ωB97M-V": -0.35}, "agreement": "The slab's 4 methods with dispersion agree on the sign, and span 0.02 eV, or 5% of r²SCAN+rVV10's value. RPBE, without dispersion, has the same sign as r²SCAN+rVV10.", "zero_point_term_to_add_eV": {"r²SCAN+rVV10": 0.07}}, {"quantity": "reaction energy", "definition": "The energy of the products apart less that of the reactants apart. It's negative where the step releases energy. The surface after was relaxed from this path's end, and may not be in its lowest form.", "eV": {"r²SCAN+rVV10": -0.9, "CCSD(T) on a cluster": -0.89, "HSE06-D3(BJ)": -0.83, "rev-vdW-DF2": -0.86, "RPBE": -0.86, "ωB97M-V": -0.86}, "agreement": "The slab's 4 methods with dispersion agree on the sign, and span 0.07 eV, or 8% of r²SCAN+rVV10's value. RPBE, without dispersion, has the same sign as r²SCAN+rVV10.", "zero_point_term_to_add_eV": {"r²SCAN+rVV10": 0.0}}, {"quantity": "reaction energy before anything leaves", "definition": "The energy of the path's end less that of the reactants apart.", "eV": {"r²SCAN+rVV10": -1.06, "CCSD(T) on a cluster": -1.05, "HSE06-D3(BJ)": -1.0, "rev-vdW-DF2": -1.0, "RPBE": -0.77, "ωB97M-V": -1.03}, "agreement": "The slab's 4 methods with dispersion agree on the sign, and span 0.06 eV, or 6% of r²SCAN+rVV10's value. RPBE, without dispersion, has the same sign as r²SCAN+rVV10.", "zero_point_term_to_add_eV": {"r²SCAN+rVV10": 0.04}}, {"quantity": "desorption energy of what leaves", "definition": "The energy of the products apart less that of the path's end. It includes the surface's relaxation afterwards, and no barrier to it was searched for.", "eV": {"r²SCAN+rVV10": 0.16, "CCSD(T) on a cluster": 0.17, "HSE06-D3(BJ)": 0.17, "rev-vdW-DF2": 0.14, "RPBE": -0.09, "ωB97M-V": 0.17}, "agreement": "The slab's 4 methods with dispersion agree on the sign, and span 0.03 eV, or 19% of r²SCAN+rVV10's value. RPBE, without dispersion, has the opposite sign to r²SCAN+rVV10.", "zero_point_term_to_add_eV": {"r²SCAN+rVV10": -0.04}}], "rate_constants": {"about": "log₁₀ of rates in s⁻¹ over one saddle at one site, by harmonic transition-state theory. Each takes its method's energies, and r²SCAN+rVV10's quantum vibrations of the atoms that the zero-point terms cover, with those under 50 cm⁻¹ raised to that. The spread is that of the methods with dispersion. It isn't the whole error, since tunnelling, other paths, anharmonic motion and the other atoms' entropy are left out. None is given where a barrier is too low for the theory, or from a molecule that the method binds by under 3kT. They haven't been checked against measurements, and aren't rates of growth or etching.", "tables": [{"of": "From the gas over saddle 1. It's for a free site and an ideal gas at 1 Torr, and holds while adsorbed molecules mostly desorb again. None is given where they would mostly fill the site.", "rates": [{"celsius": 100, "log10_per_second": {"r²SCAN+rVV10": -6.4, "CCSD(T) on a cluster": -10.3, "HSE06-D3(BJ)": -6.7, "rev-vdW-DF2": -6.5, "RPBE": -6.5, "ωB97M-V": -10.1}, "spread_in_decades": 3.9}, {"celsius": 200, "log10_per_second": {"r²SCAN+rVV10": -4.4, "CCSD(T) on a cluster": -7.4, "HSE06-D3(BJ)": -4.6, "rev-vdW-DF2": -4.5, "RPBE": -4.5, "ωB97M-V": -7.2}, "spread_in_decades": 3.0}, {"celsius": 300, "log10_per_second": {"r²SCAN+rVV10": -3.0, "CCSD(T) on a cluster": -5.5, "HSE06-D3(BJ)": -3.2, "rev-vdW-DF2": -3.1, "RPBE": -3.1, "ωB97M-V": -5.4}, "spread_in_decades": 2.5}, {"celsius": 400, "log10_per_second": {"r²SCAN+rVV10": -2.0, "CCSD(T) on a cluster": -4.2, "HSE06-D3(BJ)": -2.2, "rev-vdW-DF2": -2.1, "RPBE": -2.1, "ωB97M-V": -4.0}, "spread_in_decades": 2.2}]}, {"of": "From the adsorbed complex over saddle 1. The molecule can desorb instead, so this doesn't rank gases by how readily they react. In RPBE another saddle or minimum gives a larger rise, so there the step is probably slower.", "rates": [{"celsius": 100, "log10_per_second": {"r²SCAN+rVV10": -1.0, "CCSD(T) on a cluster": -4.5, "HSE06-D3(BJ)": -1.3, "rev-vdW-DF2": -0.8, "RPBE": null, "ωB97M-V": -4.4}, "spread_in_decades": 3.7}, {"celsius": 200, "log10_per_second": {"r²SCAN+rVV10": 1.9, "CCSD(T) on a cluster": -0.9, "HSE06-D3(BJ)": 1.6, "rev-vdW-DF2": 2.0, "RPBE": null, "ωB97M-V": -0.8}, "spread_in_decades": 2.9}, {"celsius": 300, "log10_per_second": {"r²SCAN+rVV10": 3.7, "CCSD(T) on a cluster": 1.4, "HSE06-D3(BJ)": 3.5, "rev-vdW-DF2": 3.9, "RPBE": null, "ωB97M-V": 1.5}, "spread_in_decades": 2.5}, {"celsius": 400, "log10_per_second": {"r²SCAN+rVV10": 5.1, "CCSD(T) on a cluster": 3.1, "HSE06-D3(BJ)": 4.9, "rev-vdW-DF2": 5.2, "RPBE": null, "ωB97M-V": 3.2}, "spread_in_decades": 2.1}]}, {"of": "Backwards from intermediate 3 over saddle 1. The molecule can desorb instead, so this doesn't rank gases by how readily they react. In rev-vdW-DF2 and RPBE another saddle or minimum gives a larger rise, so there the step is probably slower.", "rates": [{"celsius": 100, "log10_per_second": {"r²SCAN+rVV10": -12.1, "CCSD(T) on a cluster": -15.1, "HSE06-D3(BJ)": -11.7, "rev-vdW-DF2": -11.1, "RPBE": null, "ωB97M-V": -14.0}, "spread_in_decades": 4.0}, {"celsius": 200, "log10_per_second": {"r²SCAN+rVV10": -6.9, "CCSD(T) on a cluster": -9.3, "HSE06-D3(BJ)": -6.6, "rev-vdW-DF2": -6.2, "RPBE": null, "ωB97M-V": null}}, {"celsius": 300, "log10_per_second": {"r²SCAN+rVV10": -3.5, "CCSD(T) on a cluster": -5.5, "HSE06-D3(BJ)": -3.3, "rev-vdW-DF2": -2.9, "RPBE": null, "ωB97M-V": null}}, {"celsius": 400, "log10_per_second": {"r²SCAN+rVV10": -1.1, "CCSD(T) on a cluster": null, "HSE06-D3(BJ)": -0.9, "rev-vdW-DF2": null, "RPBE": null, "ωB97M-V": null}}]}]}, "notes": ["Where two minima follow each other on the path, the saddle between them wasn't located. They can differ in conformation or in bonding.", "A separate search over sites and conformers found no product of this equation alone that lies more than 0.05 eV below this path's."], "states": {"about": "All of these are r²SCAN+rVV10's, unless a key names another method. An atom's number is its place in the cell, and a bonded neighbour is any atom within about 1.3 times the sum of the covalent radii, which at a saddle can be a mere contact. Energies count from the surface before the step, with any arriving gas far away. An imaginary wavenumber is from DFT's curvature along a direction that the optimiser's model gave, so its size is a lower limit. Stiff vibrations are the harmonic ones above 1300 cm⁻¹, of the atoms around the reacting bonds alone. A slab's gap and edges are those of the whole thin slab at its k-points, surface states and underside included, so they aren't the material's own. Where a molecule has no bound empty level, its LUMO is a state of its box. The dipole is the whole cell's, and is positive where its positive end is on top.", "in_order": [{"state": "the surface before the step", "is": "a minimum", "lengths_Å": {"H144–C160": 2.56, "N143–H144": 1.02, "Al159–C160": 2.0}, "bonded_neighbours_Å": {"N143": "H149 1.02, H144 1.02, Si90 1.80, Al159 2.19", "H144": "N143 1.02", "Al159": "O167 1.80, N97 1.88, N143 2.19, N151 2.25, C160 2.00", "C160": "H162 1.09, H163 1.10, H161 1.10, Al159 2.00"}, "bader_charges_e": {"N143": -1.57, "H144": 0.38, "Al159": 2.51, "C160": -0.65}, "gap_eV": {"r²SCAN+rVV10": 3.83, "HSE06-D3(BJ)": 4.36}, "band_edges_from_the_vacuum_eV": {"r²SCAN+rVV10": {"highest_filled": -4.58, "lowest_empty": -0.75}, "HSE06-D3(BJ)": {"highest_filled": -5.17, "lowest_empty": -0.81}}, "dipole_e_Å": 0.48}, {"state": "the arriving gas", "is": "a molecule of NH₃", "lengths_Å": {"N175–H176": 1.01}, "stiff_vibrations_per_cm": [1670, 1671, 3475, 3592, 3594], "bonded_neighbours_Å": {"N175": "H178 1.01, H176 1.01, H177 1.01", "H176": "N175 1.01"}, "bader_charges_e": {"N175": -1.05, "H176": 0.35}, "homo_lumo_gap_eV": {"r²SCAN+rVV10": 6.23, "HSE06-D3(BJ)": 6.76}}, {"state": "the adsorbed complex", "is": "a minimum off the path, the lowest that was found with the gas whole, which may lie at another site", "energy_eV": -0.37, "lengths_Å": {"N175–H176": 1.01, "N175–H154": 2.13, "H177–N142": 2.37}, "bonded_neighbours_Å": {"N142": "H148 1.01, H146 1.01, Si89 1.74", "H154": "N151 1.03", "N175": "H178 1.01, H176 1.01, H177 1.02", "H176": "N175 1.01", "H177": "N175 1.02"}, "bader_charges_e": {"N142": -1.55, "H154": 0.43, "N175": -1.09, "H176": 0.36, "H177": 0.39, "sum over the atoms from the gas": 0.01}, "gap_eV": {"r²SCAN+rVV10": 3.71, "HSE06-D3(BJ)": 4.2}, "dipole_e_Å": 0.59}, {"state": "the path's start", "is": "a minimum", "energy_eV": -0.08, "lengths_Å": {"Al159–N175": 3.89, "H176–N143": 6.2, "H144–C160": 2.78, "N175–H176": 1.01, "N143–H144": 1.02, "Al159–C160": 2.03}, "other_bonds_since_the_reactants": "N133–Al159 formed, and N151–Al159 parted"}, {"state": "saddle 1", "is": "a saddle", "energy_eV": 0.76, "lengths_Å": {"Al159–N175": 3.86, "H176–N143": 6.25, "H144–C160": 1.5, "N175–H176": 1.01, "N143–H144": 1.26, "Al159–C160": 2.3}, "angles_deg": {"H176–N175–Al159": 124, "C160–Al159–N175": 85, "N175–H176–N143": 54, "H144–N143–H176": 52, "N143–H144–C160": 159, "Al159–C160–H144": 54}, "imaginary_wavenumber_per_cm": 1249, "bonded_neighbours_Å": {"N143": "H149 1.01, H144 1.26, Si90 1.74, Al159 1.94", "H144": "N143 1.26, Al159 1.86", "Al159": "O167 1.74, H144 1.86, N97 1.88, N143 1.94, N133 2.05, C160 2.30, Si86 2.66", "C160": "H163 1.09, H162 1.10, H161 1.10, Al159 2.30", "N175": "H176 1.01, H178 1.02, H177 1.02", "H176": "N175 1.01"}, "bader_charges_e": {"N143": -1.81, "H144": 0.38, "Al159": 2.54, "C160": -0.53, "N175": -1.12, "H176": 0.35}, "gap_eV": {"r²SCAN+rVV10": 3.82, "HSE06-D3(BJ)": 4.36}, "dipole_e_Å": 0.5, "other_bonds_since_the_reactants": "N133–Al159 formed, and N151–Al159 parted"}, {"state": "intermediate 1", "is": "a minimum", "energy_eV": -1.12, "lengths_Å": {"Al159–N175": 3.95, "H176–N143": 6.24, "H144–C160": 1.09, "N175–H176": 1.01, "N143–H144": 3.3, "Al159–C160": 3.7}, "bonded_neighbours_Å": {"N143": "H149 1.01, Si90 1.71, Al159 1.81", "H144": "C160 1.09", "Al159": "O167 1.73, N143 1.81, N97 1.83, N133 2.02, Si86 2.62", "C160": "H162 1.09, H161 1.09, H163 1.09, H144 1.09", "N175": "H176 1.01, H178 1.02, H177 1.02", "H176": "N175 1.01"}, "bader_charges_e": {"N143": -1.98, "H144": -0.01, "Al159": 2.53, "C160": 0.0, "N175": -1.12, "H176": 0.35}, "gap_eV": {"r²SCAN+rVV10": 3.78, "HSE06-D3(BJ)": 4.28}, "dipole_e_Å": 0.61, "other_bonds_since_the_reactants": "N133–Al159 formed, and N151–Al159 parted"}, {"state": "intermediate 2", "is": "a minimum", "energy_eV": -1.06, "lengths_Å": {"Al159–N175": 4.01, "H176–N143": 4.83, "H144–C160": 1.09, "N175–H176": 1.02, "N143–H144": 3.08, "Al159–C160": 3.77}, "other_bonds_since_the_reactants": "N133–Al159 formed, and N151–Al159 parted"}, {"state": "saddle 2", "is": "a saddle", "energy_eV": -0.19, "lengths_Å": {"Al159–N175": 2.56, "H176–N143": 4.47, "H144–C160": 1.09, "N175–H176": 1.01, "N143–H144": 2.74, "Al159–C160": 3.78}, "angles_deg": {"H176–N175–Al159": 113, "C160–Al159–N175": 68, "N175–H176–N143": 65, "H144–N143–H176": 58, "N143–H144–C160": 157, "Al159–C160–H144": 41}, "imaginary_wavenumber_per_cm": 129, "bonded_neighbours_Å": {"N143": "H149 1.01, Si90 1.71, Al159 1.83", "H144": "C160 1.09", "Al159": "O167 1.79, N143 1.83, N97 1.84, N133 2.15", "C160": "H163 1.09, H162 1.09, H161 1.09, H144 1.09", "N175": "H176 1.01, H177 1.01, H178 1.03", "H176": "N175 1.01"}, "bader_charges_e": {"N143": -1.96, "H144": 0.02, "Al159": 2.54, "C160": 0.0, "N175": -1.15, "H176": 0.36}, "gap_eV": {"r²SCAN+rVV10": 3.51, "HSE06-D3(BJ)": 4.01}, "dipole_e_Å": 0.8, "other_bonds_since_the_reactants": "N133–Al159 formed, and N151–Al159 parted"}, {"state": "intermediate 3", "is": "a minimum", "energy_eV": -1.17, "lengths_Å": {"Al159–N175": 1.96, "H176–N143": 3.24, "H144–C160": 1.09, "N175–H176": 1.01, "N143–H144": 2.63, "Al159–C160": 4.29}, "bonded_neighbours_Å": {"N143": "H149 1.01, Si90 1.72, Al159 1.80", "H144": "C160 1.09", "Al159": "O167 1.78, N143 1.80, N97 1.84, N175 1.96", "C160": "H163 1.09, H162 1.09, H161 1.09, H144 1.09", "N175": "H176 1.01, H178 1.02, H177 1.07, Al159 1.96", "H176": "N175 1.01"}, "bader_charges_e": {"N143": -1.96, "H144": 0.03, "Al159": 2.53, "C160": -0.02, "N175": -1.35, "H176": 0.39}, "gap_eV": {"r²SCAN+rVV10": 3.58, "HSE06-D3(BJ)": 4.03}, "dipole_e_Å": 0.86, "other_bonds_since_the_reactants": "N151–Al159 parted"}, {"state": "intermediate 4", "is": "a minimum", "energy_eV": -1.08, "lengths_Å": {"Al159–N175": 1.97, "H176–N143": 2.93, "H144–C160": 1.09, "N175–H176": 1.01, "N143–H144": 4.54, "Al159–C160": 5.46}, "other_bonds_since_the_reactants": "N151–Al159 parted"}, {"state": "saddle 3", "is": "a saddle", "energy_eV": -0.39, "lengths_Å": {"Al159–N175": 1.92, "H176–N143": 1.33, "H144–C160": 1.09, "N175–H176": 1.31, "N143–H144": 4.56, "Al159–C160": 5.69}, "angles_deg": {"H176–N175–Al159": 72, "C160–Al159–N175": 22, "N175–H176–N143": 143, "H144–N143–H176": 23, "N143–H144–C160": 158, "Al159–C160–H144": 36}, "imaginary_wavenumber_per_cm": 1256, "bonded_neighbours_Å": {"N143": "H149 1.02, H176 1.33, Si90 1.74, Al159 2.06", "H144": "C160 1.09", "Al159": "O167 1.79, N97 1.86, N175 1.92, N143 2.06, N151 2.26, H176 1.95", "C160": "H144 1.09, H162 1.09, H161 1.09, H163 1.09", "N175": "H178 1.01, H177 1.02, H176 1.31, Al159 1.92", "H176": "N175 1.31, N143 1.33, Al159 1.95"}, "bader_charges_e": {"N143": -1.8, "H144": 0.01, "Al159": 2.54, "C160": 0.0, "N175": -1.45, "H176": 0.49}, "gap_eV": {"r²SCAN+rVV10": 3.69, "HSE06-D3(BJ)": 4.18}, "dipole_e_Å": 0.7}, {"state": "the path's end", "is": "a minimum", "energy_eV": -1.06, "lengths_Å": {"Al159–N175": 1.85, "H176–N143": 1.02, "H144–C160": 1.09, "N175–H176": 2.58, "N143–H144": 4.49, "Al159–C160": 5.55}, "bonded_neighbours_Å": {"N143": "H149 1.02, H176 1.02, Si90 1.79, Al159 2.21", "H144": "C160 1.09", "Al159": "O167 1.79, N175 1.85, N97 1.87, N143 2.21, N151 2.22", "C160": "H161 1.09, H162 1.09, H163 1.09, H144 1.09", "N175": "H177 1.01, H178 1.01, Al159 1.85", "H176": "N143 1.02"}, "bader_charges_e": {"N143": -1.58, "H144": -0.01, "Al159": 2.54, "C160": 0.0, "N175": -1.5, "H176": 0.38}, "gap_eV": {"r²SCAN+rVV10": 3.78, "HSE06-D3(BJ)": 4.3}, "dipole_e_Å": 0.55}, {"state": "the surface after the step", "is": "a minimum", "lengths_Å": {"Al159–N175": 1.85, "H176–N143": 1.02, "N175–H176": 2.57}, "bonded_neighbours_Å": {"N143": "H149 1.02, H176 1.02, Si90 1.79, Al159 2.20", "Al159": "O167 1.79, N175 1.85, N97 1.87, N143 2.20, N151 2.23", "N175": "H177 1.01, H178 1.01, Al159 1.85", "H176": "N143 1.02"}, "bader_charges_e": {"N143": -1.58, "Al159": 2.54, "N175": -1.5, "H176": 0.38}, "gap_eV": {"r²SCAN+rVV10": 3.79, "HSE06-D3(BJ)": 4.33}, "band_edges_from_the_vacuum_eV": {"r²SCAN+rVV10": {"highest_filled": -4.5, "lowest_empty": -0.7}, "HSE06-D3(BJ)": {"highest_filled": -5.09, "lowest_empty": -0.76}}, "dipole_e_Å": 0.55}, {"state": "the leaving gas", "is": "a molecule of CH₄", "lengths_Å": {"H144–C160": 1.09}, "bonded_neighbours_Å": {"H144": "C160 1.09", "C160": "H161 1.09, H163 1.09, H162 1.09, H144 1.09"}, "bader_charges_e": {"H144": -0.01, "C160": 0.02}, "homo_lumo_gap_eV": {"r²SCAN+rVV10": 9.74, "HSE06-D3(BJ)": 10.18}}]}, "structures": {"about": "Positions in Å of the reacting groups and the atoms that hold them, with the vacuum along +z. The slab is periodic in its plane, so two bonded atoms may be printed a cell apart. The minima and saddles are r²SCAN+rVV10's.", "the path's start": "Si86 1.49 9.83 12.97; Si90 -2.75 7.83 12.96; N97 -0.19 9.85 13.02; N133 1.75 9.04 14.50; N143 -2.28 8.79 14.39; H144 -2.74 8.39 15.20; H149 -2.70 9.71 14.26; N151 0.37 12.96 14.55; Al159 -0.36 9.17 14.83; C160 -0.23 7.65 16.16; H161 -1.11 6.99 16.28; H162 -0.10 8.13 17.14; H163 0.63 6.99 16.06; O167 -0.61 10.64 15.81; N175 2.64 10.82 16.67; H176 2.57 10.79 17.68; H177 3.51 11.29 16.42; H178 1.88 11.40 16.33", "saddle 1": "Si86 1.48 9.85 12.96; Si90 -2.71 7.81 13.02; N97 -0.20 9.97 12.99; N133 1.58 8.99 14.51; N143 -2.18 8.56 14.49; H144 -1.47 7.93 15.31; H149 -2.91 9.01 15.02; N151 0.37 13.02 14.55; Al159 -0.42 9.36 14.75; C160 -0.36 7.66 16.29; H161 -1.09 7.05 16.86; H162 0.03 8.38 17.02; H163 0.46 7.00 16.02; O167 -0.59 10.70 15.86; N175 2.70 10.68 16.61; H176 2.82 10.65 17.62; H177 3.49 11.17 16.20; H178 1.88 11.24 16.41", "saddle 2": "Si86 1.42 9.85 12.95; Si90 -2.60 7.78 13.07; N97 -0.23 10.19 12.94; N133 1.27 8.85 14.44; N143 -1.95 8.45 14.51; H144 -0.54 7.40 16.60; H149 -2.65 8.42 15.24; N151 0.31 13.02 14.53; Al159 -0.68 9.75 14.67; C160 -0.01 7.39 17.55; H161 -0.46 8.10 18.23; H162 1.03 7.66 17.38; H163 -0.05 6.39 17.98; O167 -1.63 11.04 15.45; N175 0.91 10.77 16.39; H176 0.44 11.04 17.25; H177 1.82 10.41 16.65; H178 1.06 11.65 15.87", "saddle 3": "Si86 1.53 9.78 13.00; Si90 -2.66 7.88 13.04; N97 -0.15 10.02 12.97; N133 2.09 8.96 14.41; N143 -2.22 8.87 14.41; H144 1.16 6.93 16.78; H149 -3.03 8.94 15.01; N151 0.16 12.47 14.44; Al159 -1.07 10.57 14.48; C160 2.18 6.68 17.07; H161 2.61 7.51 17.63; H162 2.78 6.50 16.18; H163 2.17 5.79 17.69; O167 -2.33 11.61 15.20; N175 -0.35 9.53 15.93; H176 -1.23 8.80 15.30; H177 0.60 9.20 15.78; H178 -0.54 9.68 16.91", "the path's end": "Si86 1.53 9.78 13.00; Si90 -2.70 7.85 12.99; N97 -0.16 10.02 12.99; N133 2.22 8.95 14.35; N143 -2.14 8.76 14.43; H144 1.22 6.83 16.69; H149 -2.90 8.83 15.11; N151 0.16 12.52 14.43; Al159 -0.92 10.59 14.61; C160 2.24 6.74 17.07; H161 2.46 7.59 17.71; H162 2.94 6.72 16.24; H163 2.32 5.82 17.65; O167 -2.32 11.55 15.18; N175 0.00 10.00 16.10; H176 -1.42 8.22 14.89; H177 0.46 9.10 16.09; H178 -0.39 10.11 17.02"}, "notes_on_the_results": {"doubts": ["Another proposed path, which might be lower, came to nothing in DFT. Its hardest step came after the ligand was freed."]}, "run_times": ["search for the lowest product with the learned potential PET-MAD and D3(BJ), 2 runs (178 to 179 atoms): 597 to 973 s each on 16 vCPUs (AMD EPYC, Intel Xeon).", "first guesses at the step's saddles with the learned potential PET-MAD and D3(BJ), 2 runs (178 to 179 atoms): 798 to 868 s each on 16 vCPUs (AMD EPYC).", "relaxations with a learned potential, and not DFT, 3 runs (173 to 178 atoms): 33 to 60 s each on one shared H100.", "checks of the proposed structures with the learned potential PET-MAD and D3(BJ), 3 runs (178 to 179 atoms): 49 to 332 s each on 8 vCPUs (AMD EPYC, Intel Xeon).", "r²SCAN+rVV10 relaxation in our DFT code, with the learned potential PET-MAD choosing the steps, 15 runs (159 to 178 atoms): 30 to 101 s each on 16 vCPUs (AMD EPYC).", "r²SCAN+rVV10 single point in our DFT code, with a search for lower electronic states, 24 runs (159 to 178 atoms): 58 to 126 s each on 16 vCPUs (AMD EPYC, Intel Xeon).", "r²SCAN+rVV10 relaxation of a molecule in our DFT code, with the learned potential PET-MAD choosing the steps, 4 runs (4 to 20 atoms): 14 to 46 s each on 8 vCPUs (AMD EPYC).", "r²SCAN+rVV10 single point of a molecule in our DFT code, with a search for lower electronic states, 4 runs (4 to 20 atoms): 17 to 35 s each on 8 vCPUs (AMD EPYC).", "search for the step's paths with the learned potential PET-MAD and D3(BJ) (178 atoms): 13,694 s on 16 vCPUs (AMD EPYC).", "searches for saddles and their ends with a learned potential, and not DFT, 3 runs (178 atoms): 17 to 764 s each on one shared H100.", "turning groups about their bonds, with no energies: 6 s on 4 vCPUs (AMD EPYC).", "r²SCAN+rVV10 search for saddles and their ends in our DFT code, with the learned potential PET-MAD choosing the steps (178 atoms): 5,495 s on 16 vCPUs (AMD EPYC).", "rev-vdW-DF2 single point of a molecule in our DFT code, with a search for lower electronic states, 2 runs (4 to 5 atoms): 10 to 11 s each on 8 vCPUs (AMD EPYC).", "RPBE single point of a molecule in our DFT code, with a search for lower electronic states, 2 runs (4 to 5 atoms): 6 to 7 s each on 8 vCPUs (AMD EPYC).", "HSE06-D3(BJ) single point of a molecule in our DFT code, with a search for lower electronic states, 2 runs (4 to 5 atoms): 11 to 12 s each on 8 vCPUs (AMD EPYC).", "ωB97M-V single point of a molecule in our DFT code, with a search for lower electronic states, 2 runs (4 to 5 atoms): 30 to 31 s each on 8 vCPUs (AMD EPYC).", "rev-vdW-DF2 single point in our DFT code, with a search for lower electronic states (174 atoms): 71 s on 16 vCPUs (AMD EPYC).", "RPBE single point in our DFT code, with a search for lower electronic states (174 atoms): 49 s on 16 vCPUs (AMD EPYC).", "HSE06-D3(BJ) single point in our DFT code, with a search for lower electronic states (174 atoms): 16 s on one H200.", "ωB97M-V single point in our DFT code, with a search for lower electronic states (174 atoms): 33 s on one H200.", "rev-vdW-DF2 single points on 8 structures in our DFT code, with a search for lower electronic states (178 atoms): 483 s on 16 vCPUs (AMD EPYC).", "RPBE single points on 8 structures in our DFT code, with a search for lower electronic states (178 atoms): 300 s on 16 vCPUs (AMD EPYC).", "HSE06-D3(BJ) single points on 8 structures in our DFT code, with a search for lower electronic states (178 atoms): 118 s on one H200.", "ωB97M-V single points on 8 structures in our DFT code, with a search for lower electronic states (178 atoms): 229 s on one H200.", "r²SCAN+rVV10 force constants by finite differences in our DFT code, 9 runs (173 to 178 atoms): 952 to 1,569 s each on 16 vCPUs (AMD EPYC, Intel Xeon).", "r²SCAN+rVV10 force constants by finite differences in our DFT code, 2 runs (4 to 5 atoms): 44 to 54 s each on 8 vCPUs (AMD EPYC).", "single points of a molecule or a capped cluster in HSE06-D3(BJ), ωB97M-V, r²SCAN+rVV10, in a triple-zeta basis, in our DFT code, 11 runs (4 to 35 atoms): 3 to 86 s each on 8 vCPUs (AMD EPYC, Intel Xeon).", "CCSD(T) of a molecule or a capped cluster in a triple-zeta basis, with MP2 in a quadruple-zeta one, in our DFT code, 9 runs (30 to 35 atoms): 253 to 851 s each on 32 vCPUs (AMD EPYC, Intel Xeon).", "CCSD(T) of a molecule or a capped cluster in a triple-zeta basis, with MP2 in a quadruple-zeta one, in our DFT code, 2 runs (4 to 5 atoms): 4 to 6 s each on 8 vCPUs (AMD EPYC)."]}